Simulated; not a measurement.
{"material": "an amorphous solid of 57.5% SiO₂, 18.3% CaO, 9.9% MgO, 11.0% Na₂O, 3.3% Li₂O by moles", "nominal_atomic_percent": {"Ca": 6.72, "Li": 2.4, "Mg": 3.66, "Na": 8.09, "O": 57.96, "Si": 21.17}, "how_its_cells_were_made": "The learned potential PET-MAD-S 1.6 cooled 6 melts of about 100 atoms (starting temperature 3900 to 4200 K) at 110 to 120 K/ps, with its pressure corrected to DFT's, to 45% of their starting temperature, and then to 300 K in a few ps. VASP, in r²SCAN+rVV10 without spin, then relaxed each glass's atoms and volume at 0 K. Springs kept the hot anions from pairing. So fast a quench leaves more disorder than a real glass has, and the composition may really crystallise or unmix.", "cell": "Number 4 of 6. One cell's values scatter about the glass's.", "atoms_in_the_cell": {"Ca": 7, "Li": 2, "Mg": 4, "Na": 8, "O": 60, "Si": 22}, "structure": {"method": "A learned potential's quench, last relaxed in r²SCAN+rVV10 by our DFT code.", "cubic_cell_side_angstrom": 11.219, "positions_angstrom": {"Ca": [[9.44, 2.97, 7.44], [2.34, 5.55, 8.17], [2.98, 1.06, 3.33], [7.26, 6.13, 7.67], [5.02, 4.1, 2.74], [5.61, 1.41, 0.62], [10.29, 7.67, 6.31]], "Li": [[11.19, 9.6, 3.33], [11.15, 7.0, 3.15]], "Mg": [[2.81, 8.81, 4.61], [4.56, 8.33, 6.99], [10.13, 10.79, 8.35], [2.22, 2.86, 6.01]], "Na": [[5.4, 3.42, 8.26], [6.67, 0.44, 9.01], [8.44, 3.58, 1.88], [8.47, 11.2, 1.71], [5.98, 0.21, 4.15], [1.2, 8.61, 8.56], [6.15, 6.09, 0.01], [5.29, 7.03, 3.47]], "O": [[1.26, 10.19, 4.55], [4.02, 0.24, 8.11], [9.88, 9.36, 1.16], [8.22, 10.37, 8.11], [4.16, 10.11, 3.59], [6.95, 4.89, 9.53], [2.61, 4.96, 5.42], [5.28, 4.96, 4.7], [10.42, 2.93, 0.96], [7.82, 10.14, 3.47], [1.7, 0.32, 6.79], [1.17, 10.07, 0.87], [11.1, 9.72, 6.92], [10.88, 1.43, 8.42], [9.88, 3.07, 5.02], [10.63, 0.65, 5.51], [10.42, 0.51, 0.6], [3.28, 8.23, 2.15], [1.22, 6.6, 9.65], [4.99, 1.89, 2.65], [3.5, 5.58, 2.14], [2.8, 9.21, 10.3], [1.22, 2.31, 4.46], [1.13, 6.74, 6.69], [6.81, 5.55, 2.12], [3.75, 10.67, 1.06], [6.38, 8.35, 7.47], [2.5, 2.3, 8.41], [4.69, 1.97, 9.92], [0.74, 3.28, 9.96], [8.81, 7.72, 7.95], [7.53, 7.47, 3.87], [1.31, 7.0, 1.08], [6.82, 10.78, 0.05], [9.05, 5.13, 6.37], [9.15, 6.87, 1.86], [7.54, 2.54, 8.58], [1.5, 1.51, 1.68], [4.07, 7.19, 5.47], [7.69, 8.19, 0.12], [8.84, 5.07, 3.67], [3.72, 1.39, 5.67], [10.25, 7.44, 10.8], [0.72, 3.55, 7.27], [11.02, 5.17, 0.25], [10.94, 9.96, 9.87], [11.18, 5.42, 4.71], [1.59, 7.27, 4.13], [10.35, 1.44, 3.0], [4.48, 5.15, 7.24], [3.62, 9.82, 6.19], [5.7, 8.95, 1.62], [8.29, 9.05, 5.84], [9.97, 8.41, 4.03], [5.41, 8.69, 10.25], [9.37, 3.79, 9.86], [3.67, 7.56, 8.53], [7.29, 2.87, 0.11], [3.77, 6.89, 11.14], [2.42, 0.53, 10.28]], "Si": [[2.92, 6.82, 1.36], [10.68, 3.77, 10.82], [9.2, 7.95, 0.66], [8.42, 8.89, 4.23], [3.45, 1.26, 9.25], [7.69, 3.49, 9.89], [4.26, 9.51, 2.13], [10.9, 10.24, 0.19], [8.01, 6.26, 2.89], [3.33, 0.12, 6.61], [6.44, 9.25, 0.17], [4.22, 5.57, 5.7], [0.57, 10.75, 5.9], [0.4, 6.57, 10.98], [2.49, 10.48, 0.03], [10.91, 1.88, 4.48], [1.4, 6.13, 5.23], [11.17, 1.61, 1.56], [9.74, 4.71, 4.99], [7.88, 8.95, 7.44], [3.92, 8.06, 10.01], [0.85, 2.51, 8.51]]}}, "density": {"method": "The volume that VASP's r²SCAN+rVV10 gave after the learned potential's quench.", "known_error": "It was 4% from the measured density (root mean square) in 45 oxide glasses and dense films.", "g_per_cm3": 2.53}, "thermal_conductivity": {"method": "Calculated by the harmonic theory of Allen and Feldman, in r²SCAN+rVV10 without spin, by our plane-wave PAW DFT code. That relaxed the cell's atoms again at its volume, to 0.003 eV/Å, and found its force constants by perturbation theory, at 500 eV and Γ. They were interpolated to 4×4×4 wavevectors, with the long-ranged forces of the Born charges. A mode's diffusivity sums its couplings to the others by the heat flux, and we gave that sum's delta function a Gaussian's standard deviation of 1.2 meV, which is four spacings of the lower half of the modes. The modes have Bose–Einstein statistics, and the structure is frozen at every temperature. Anharmonicity, the long free paths of sound waves, any electrons' heat and a film's interfaces are left out.", "known_error": "It usually reads low, and it failed its check on films. For about 55 bulk oxide glasses at room temperature, it gave a median 0.8 of the measured value, and 0.65 to 1.1 for eight in ten. About a quarter of those were measured as diffusivities, which we multiplied by our own heat capacities. For 19 oxide and nitride films the median was 0.8 too, but that range was 0.5 to 1.6, and it predicted the changes between one laboratory's films no better than assuming none. In–Zn and In–Ga–Zn oxides read 0.45 to 0.75, and no oxide of Hf or Zr could be checked. Other temperatures are nearly unchecked, and the cold values can be much lower still, as Si₃N₄'s was at 100 K.", "at_300_k_w_per_m_k": 0.831, "along_x_y_and_z_at_300_k_w_per_m_k": [0.832, 0.866, 0.797], "by_temperature_w_per_m_k": {"100 K": 0.457, "150 K": 0.612, "200 K": 0.713, "250 K": 0.782, "300 K": 0.831, "400 K": 0.898, "500 K": 0.939, "600 K": 0.965}}, "dielectric_response": {"method": "Perturbation theory in r²SCAN+rVV10 by our DFT code, on a shifted 2×2×2 mesh, with the ions' part from the harmonic modes at Γ. One soft mode can dominate that part in a cell.", "known_error": "These weren't themselves checked against measurements. In 356 oxide cells both constants were a median 2% above those of a method in VASP, whose static constant erred by about 25% against measured oxides. That one was 1.6 to 1.8 times too high for five of nine films with much La or Zr, and only 0.4 to 0.6 of the four highest measured constants, those of Nb₂O₅, SrTa₂O₆, LaLuO₃ and a bismuth borate.", "electronic_dielectric_constant": 2.42, "static_dielectric_constant": 7.16, "mean_born_charges_e": {"Ca": 2.25, "Li": 1.08, "Mg": 2.0, "Na": 1.08, "O": -1.68, "Si": 3.01}}, "run_times": ["r²SCAN+rVV10 relaxation, perturbation theory with a field and Allen–Feldman sums in our DFT code (103 atoms): 486 s on 16 vCPUs (AMD EPYC)."]}